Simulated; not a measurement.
{"formula": "Sr3P4", "space_group": "Fdd2", "property": "band gap", "method": {"name": "HSE06, without phonons or spin–orbit coupling, but for the values that name the coupling", "program": "dft", "known_error": "In our tests on 150 semiconductors to which it gave 1 to 4 eV, HSE06 missed the measured gap by 0.3 eV on average, and was up to about 1 eV too narrow in ionic ones."}, "notes": ["HSE06's band edges were sought on its k-mesh, at points where the ground state's bands lie at or near their edges, and where its own levels pointed to a narrower gap. So a place that symmetry doesn't fix is usually taken from those bands, and is only rough.", "Coordinates of k are in the reciprocal axes of the conventional cell."], "structure": {"cell": {"a": 14.26, "b": 17.33, "c": 5.832}, "sites": [["Sr", "8a", 0, 0, 0], ["Sr", "16b", 0.0021, 0.1684, 0.5048], ["P", "16b", 0.0808, 0.4988, 1.0019], ["P", "16b", 0.0915, 0.1726, 0.9947]], "relaxed_in": "r²SCAN+rVV10", "starting_structure": "a measured one from the Crystallography Open Database"}, "values": {"band_gap_eV": 1.49, "gap_type": "indirect", "valence_top_at": "near k = (0, 0, 0.47)", "conduction_bottom_at": "Γ", "least_direct_gap_eV": 1.69, "least_direct_gap_at": "Γ", "band_gap_with_spin_orbit_eV": 1.49}, "ground_state": {"method": "r²SCAN+rVV10", "program": "dft", "energy_above_hull_meV_per_atom": 0, "band_gap_eV": 1.08, "magnetic_order": "none"}, "notes_on_the_results": {"notes": ["Spin–orbit coupling doesn't change the gap in r²SCAN on this structure, and so is taken not to change HSE06's."]}, "run_times": {"this_property": ["HSE06 single point with band energies (14 atoms, 75 k-points, bands at 4 k-points): 2.9 min on 16 vCPUs (AMD EPYC).", "r²SCAN single point, 2 runs (14 atoms): 6 s (24 k-points) and 23 s (160 k-points) on 4 vCPUs (AMD EPYC).", "r²SCAN single point with band energies (14 atoms, 24 k-points, bands at 45 k-points): 9 s on 16 vCPUs (AMD EPYC).", "r²SCAN single point with band energies, 2 runs (14 atoms, 24 k-points): 18 s (bands at 15 k-points) and 19 s (bands at 26 k-points) on 4 vCPUs (AMD EPYC).", "r²SCAN+SOC single point with band energies (14 atoms, 24 k-points, with a search for the band edges): 3.0 min on 16 vCPUs (AMD EPYC).", "Together these used 1.7 vCPU-hours.", "Of these, the runs added for a study of the band edges with spin–orbit coupling used 56 vCPU-minutes."]}}